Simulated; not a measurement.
{"formula": "Sm2Ti2O5S2", "space_group": "I4/mmm", "property": "point defect", "of": {"defect": "V on Ti's site"}, "method": {"name": "r²SCAN supercell at one k-point, searched from several starting structures in PBEsol, relaxed in VASP, given its energies by single points in our DFT code, corrected for its size, and set against HSE06's band edges", "program": "VASP 6.6.1 for the supercells' structures, with our DFT code for their energies, our DFT code for the band edges and the permittivity, and pydefect 0.10.1 for the correction", "known_error": "Twenty-nine levels of Ti to Cu, nearly all in tetrahedral semiconductors, were 0.2 eV from measured ones on average, but both in gaps of over 3.5 eV were 0.8 too high; formation energies were 0.5 eV off for Schottky and Frenkel pairs, nearly all in halides, and a like calculation of neutral oxygen vacancies was 0.8 eV off. All those tests but the oxygen vacancies' had VASP's energies for the supercells, and not our DFT code's. The cells weren't relaxed again in our DFT code, which would usually change the energies only slightly. A capture's relaxation and emission peak are more sensitive to that."}, "notes": ["Charges from +1 to −1 were calculated, in a supercell of 99 atoms whose images lie 11.4 Å apart. There, at one mean-value k-point, away from Γ, VASP relaxed 15 defect structures with PBEsol, and then, with r²SCAN, the best at each charge that the defect held. A relaxation stops, often at its first step in the second functional, once it is predicted to gain under 4 meV more in the first or 8 meV in the second, and that gain is counted. One that runs out of steps may have up to 50 meV left. The size correction (after Kumagai and Oba) uses a static permittivity of 24 to 59 by axis.", "Aligned by the mean electrostatic potential, HSE06's valence-band top lies 0.36 eV below r²SCAN's, and its conduction-band bottom 0.46 eV above r²SCAN's, whose gap is 1.15 eV with the supercell's settings. The 4f electrons of Sm are held in the core, so any band edge, level or trapping that they would bring is left out. Unless it is said below, a deep level stays put while those edges move, so its depth changes by that edge's shift.", "The competing phases have Sm only as trivalent, so a real phase with another valence could raise the defect's least cost.", "Where V has a partly filled d or f shell, its levels are less sure, since r²SCAN misplaces such a shell.", "Only the nearest neighbours are listed, so longer bonds may be left out.", "The remaining notes are on the crystal's structure and ground state.", "Sm is calculated as trivalent, with its 4f electrons held in the core, so their moment and levels are left out. Its PAW file is pslibrary's, regenerated with an added f projector that was set by agreement with VASP.", "Sm's empty 4f level may really lie below the conduction band, and narrow the gap.", "The gap in r²SCAN is typically 20 to 30% too narrow, by our tests."], "caution": "Some of these results are doubtful; see the notes after them.", "values": {"host_band_gap_eV": 1.98, "stable_charges": [1, 0, -1], "transition_levels": [{"charges": "+1/0", "above_valence_band_eV": 0.64, "below_conduction_band_eV": 1.34}, {"charges": "0/-1", "above_valence_band_eV": 1.23, "below_conduction_band_eV": 0.74}], "formation_energy_with_fermi_level_at_valence_band_top_eV": {"+1": -0.15, "0": 0.49, "-1": 1.72}, "formation_energy_with_fermi_level_in_mid_gap_eV": 0.49, "growth_for_these_energies": {"favours_the_defect": "most", "chemical_potentials_from_elements_at_0_K_eV": {"V": -2.65, "Ti": -4.51}, "in_equilibrium_with": ["solid V₃S₄ from the Materials Project", "solid V₅S₈ from the Materials Project", "solid Sm₂O₂S from the Materials Project", "solid SmVO₄ from the Materials Project"]}, "unpaired_electrons": {"+1": 0, "0": 1, "-1": 2}, "capture_of_a_carrier": {"charge_before": -1, "captures": "hole", "zero_phonon_line_eV": 1.23, "relaxation_energy_eV": 0.7, "mean_phonon_energy_meV": 79, "huang_rhys_factor": 8.9, "classical_barrier_to_nonradiative_capture_eV": 0.1, "emission_peak_if_radiative_eV": null, "emission_width_at_300_K_eV": null}}, "structure": {"cell": {"a": 3.816, "c": 23.136}, "sites": [["Sm", "4e", 0, 0, 0.3344], ["Ti", "4e", 0, 0, 0.0776], ["O", "2a", 0, 0, 0], ["O", "8g", 0, 0.5, 0.0972], ["S", "4e", 0, 0, 0.2038]], "relaxed_in": "r²SCAN", "starting_structure": "a measured one from the Crystallography Open Database"}, "ground_state": {"method": "r²SCAN", "program": "our DFT code", "energy_above_hull_meV_per_atom": 0, "magnetic_order_without_4f_moments": "none"}, "notes_on_the_results": {"notes": ["The formation energies and levels are from single points in our DFT code with r²SCAN, at the same k-point, on the structures that VASP relaxed: the perfect cell's and the defect's at charges of +1, 0 and −1. The elements' energies are our DFT code's too, as the chemical potentials are. The structures, the spins, the orbitals that decide which states count and the relaxation that follows a capture are VASP's. So are r²SCAN's own gap and band edges above. Our DFT code holds the 4f electrons of Sm in the core too, with an f projector that was set by agreement with VASP.", "At a charge of +1, it has 5 O at 1.70 to 1.89 Å, where Ti had 5 O at 1.80 to 1.96 Å. At a charge of 0, with one unpaired electron and 86% of the atoms' spin on one V, it has 5 O at 1.71 to 1.97 Å, where Ti had 5 O at 1.80 to 1.96 Å. At a charge of −1, with two unpaired electrons and 78% of the atoms' spin on one V, it has 5 O at 1.85 to 2.04 Å, where Ti had 5 O at 1.80 to 1.96 Å.", "At a charge of −1 the defect can capture a hole from the valence-band top, which frees 1.23 eV. The atoms then move, by 1.7 amu^½ Å in mass-weighted distance, and give 0.70 eV to phonons, so the emission peaks at 0.54 eV. Of that relaxation, 0.22 eV is the correction for the cell's size, mostly for the ions' polarisation beyond it. The motion and its forces are only those within the cell. By the forces that set off that motion, the phonons' mean energy is 79 meV, and so the Huang–Rhys factor is 8.9. That makes the band 0.55 eV wide at half its height in the cold, and 0.58 eV at 300 K. The two states' parabolas cross 0.10 eV up, which is the classical barrier to capture without light. Any error in HSE06's gap passes into these energies. Stiff modes rule the phonons' mean energy, so the Huang–Rhys factor is a lower bound. This isn't the light of a transition within V's own d or f shells, which wasn't calculated. By these energies so much of what the capture frees goes to phonons that it would hardly give light, so its peak and width are only for information. In our tests in GaN, this method's emission peaks were 0.15 to 0.9 eV too low.", "O₂ is taken as no richer than at 1000 K and 1 bar, and all else is at 0 K. With the Fermi level less than 0.15 eV above the valence-band top, or less than 0.25 eV below the conduction-band bottom, its energy is below zero, so it would form until it had pushed the Fermi level back."]}, "run_times": {"this_property": ["Our DFT code, r²SCAN single point (11 atoms, 49 k-points): 6 s on 4 vCPUs (AMD EPYC).", "Our DFT code, HSE06 single point with band energies (11 atoms, 147 k-points, bands at 1 k-point): 1.9 min on 16 vCPUs (AMD EPYC).", "Our DFT code, r²SCAN single point with band energies (11 atoms, 144 k-points, bands at 4 k-points): 11 s on 4 vCPUs (AMD EPYC).", "Our DFT code, r²SCAN DFPT Γ-point phonons, permittivity and Born charges with their ground state (11 atoms, 128 k-points, 512-point k-mesh for the field's response in a reduced basis, 1,536-point k-mesh for the sum of the electric susceptibility): 7.8 min on 16 vCPUs (AMD EPYC).", "pydefect, finite-size charge corrections, 15 runs: 2 s each on 4 vCPUs (Intel Xeon), summing to 30 s.", "Our DFT code, r²SCAN single point, 4 runs (99 atoms, 1 k-point): from 43 s (charged cell) to 2.1 min (spin-polarised, charged cell) on 16 vCPUs (Intel Xeon), summing to 5.7 min.", "Its runs, timed or not, include those on the perfect crystal, and any on an element, but not those behind its hull of competing phases."]}}